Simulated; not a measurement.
{"formula": "HfMoCr", "space_group": "Imma", "property": "Bader charges", "method": {"name": "r²SCAN, with Bader's analysis of the density", "program": "our DFT code", "known_error": "In our tests on over 100 crystals, our DFT code's and VASP's mean charges of an element differed by 0.01 e in the median, and by about 0.3 e at most, in perchlorates, where our DFT code's match a calculation with all the electrons."}, "notes": ["A Bader charge is not an oxidation state: in a salt it's usually smaller, and in an alloy it also counts how the atoms share the space.", "Our own script averages the atoms' charges, and gives any maximum of the density on a bond between two like atoms of a non-metal or metalloid to those atoms.", "Electrons between the atoms, as in an electride, count as an atom's unless the density has a maximum there.", "The values leave out spin–orbit coupling.", "The remaining notes are on the crystal's structure and ground state.", "r²SCAN puts the magnetic metals Cr, Fe and Co too low in energy beside many of their compounds, so one that has been made can seem unstable, most of all where that element is among its competing phases.", "r²SCAN can give a metal moments that are too large, or that the real one lacks, and can choose the wrong order."], "structure": {"cell": {"a": 5.165, "b": 5.176, "c": 7.488}, "sites": [["Hf", "4e", 0, 0.25, 0.6247], ["Mo", "4a", 0, 0, 0], ["Cr", "4c", 0.25, 0.25, 0.25]], "relaxed_in": "r²SCAN", "starting_structure": "a calculated one from the Alexandria database"}, "values": {"mean_charges_e": {"Hf": 1.3, "Mo": -1.04, "Cr": -0.26}, "mean_basin_volumes_Å3": {"Hf": 15.0, "Mo": 20.3, "Cr": 14.7}}, "ground_state": {"method": "r²SCAN", "program": "our DFT code", "energy_above_hull_meV_per_atom": 53, "magnetic_order": "antiferromagnetic"}, "run_times": {"this_property": ["Our DFT code, r²SCAN single point with Bader charges (12 atoms, 480 k-points, spin-polarised): 46 s on 16 vCPUs (AMD EPYC)."]}}